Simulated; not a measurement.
{"material": "amorphous ZrSiO₄", "defect": "N in place of O", "method": "These results are calculated by density functional theory, in the hybrid HSE06 unless a key names another functional. The film is modelled by 6 periodic cells, with no surface, which were chosen from 8 for a low energy, a wide gap and few dangling bonds. First the learned potential PET-MAD-S 1.6 quenched them from the melt at about 70 K/ps, with springs to keep hot anions from pairing. r²SCAN then aged each by keeping whichever of over 100 local disturbances lowered it, and r²SCAN+rVV10 relaxed it to zero stress. Plain r²SCAN then relaxed its atoms once more. Each site is a random O atom of a cell. The film only relaxes about the defect, and isn't melted or annealed with it, so an impurity that was there during growth may be bonded otherwise. Our plane-wave PAW DFT code relaxed each charge at fixed volume and spin, first in r²SCAN (500 eV) from distorted starts and from the neighbouring charges' structures, and then in HSE06 (450 eV) from the best of those, at Γ. Spin–orbit coupling and zero-point motion are left out. Charged cells have Kumagai and Oba's correction, and vertical levels that of Gake et al., both in our own code, with the film's dielectric constants from perturbation theory in r²SCAN, at Γ in one to three of its cells.", "known_error": "In our tests, mostly on vacancies, H and main-group guests in oxides and nitrides, a site's thermodynamic level in HSE06 moved by 0.05 eV in VASP at the same structures (root mean square), by 0.2 in a cell four times as large, and by 0.2 with 60% more starts, which moved a mean of six sites by 0.1. Most hardly moved, and a few by 1 eV or more. Those starts moved HSE06's vertical levels by 0.4 eV, and formation energies in both HSE06 and r²SCAN by 0.2, apart from two sites in Si₃N₄. Where we compared them, HSE06's gaps of such cells lay from about 1.5 eV under measured ones (SiO₂ and AlN) to about 1 over (Nb₂O₅), so whether a level near an edge is in a real film's gap isn't settled.", "check_against_measurements": "In HSE06, eleven vertical levels in amorphous oxides were 0.9 eV from measured absorption, photoemission and detrapping energies (root mean square), which misses our bar of 0.6, though an absorption also has the attraction that these leave out. The error in a change was 1.2 eV, against 2.1 for predicting none. HSE06's thermodynamic levels in two silicate glasses failed against redox potentials in melts: under 80% of pairs were in order, and changes were worse than predicting none. A melt compensates each charge and these cells don't, and the errors follow the defect's charge, by about 1 eV for each unit.", "definitions": "A level is the Fermi level at which two relaxed charges are equal in energy, whatever barrier lies between them. A vertical level keeps the atoms of its first charge, and has no attraction between electron and hole. Each method's edges are its own highest filled and lowest empty levels of the same cell with nothing added. They can be tail states, and they and the film's own traps can lie on the miscoordinated atoms that a fast quench leaves. U is the level at which a charge gains an electron less that at which it loses one. It is given only at sites where every carrier is on or beside the defect, so its mean needn't be the difference of the mean levels. A carrier counts as spread if under about half of it lies in a sphere of 15 atoms' volume. So small a cell can't hold a shallow, hydrogen-like state. A state with no unpaired electron is spin-restricted. Each method has its own state of each charge, which is the lowest that it found, except that one with a spread carrier has to be 0.7 eV lower to count, and one with a carrier trapped elsewhere 0.5 eV. Charges that weren't tried can be lower, as the film itself can trap further carriers. A bond is any contact within 0.45 Å of the covalent radii's sum that no third atom bridges at over 80°. Formation energies have the Fermi level at the method's own valence edge, and exchange atoms with N₂ molecules and O₂ molecules. They leave out what the glass itself gained, where undoing the defect shows a gain.", "charges_tried": ["+1", "0", "−1"], "sites": 6, "levels": [{"charges": "+1/0", "above_valence_edge_in_hse06_ev": {"mean": 1.99, "standard_deviation": 0.53, "sites": 6}, "below_conduction_edge_in_hse06_ev": {"mean": 3.58, "standard_deviation": 0.57, "sites": 6}, "above_valence_edge_by_site_in_hse06_ev": [1.96, 2.11, 2.16, 1.95, 2.7, 1.06], "above_valence_edge_in_r2scan_ev": {"mean": 1.06, "standard_deviation": 0.53, "sites": 6}}, {"charges": "0/−1", "above_valence_edge_in_hse06_ev": {"mean": 2.19, "standard_deviation": 0.57, "sites": 6}, "below_conduction_edge_in_hse06_ev": {"mean": 3.38, "standard_deviation": 0.67, "sites": 6}, "above_valence_edge_by_site_in_hse06_ev": [1.74, 2.13, 1.91, 3.03, 2.72, 1.6], "above_valence_edge_in_r2scan_ev": {"mean": 1.41, "standard_deviation": 0.54, "sites": 6}}, {"charges": "+1/−1", "above_valence_edge_in_hse06_ev": {"mean": 2.09, "standard_deviation": 0.49, "sites": 6}, "below_conduction_edge_in_hse06_ev": {"mean": 3.48, "standard_deviation": 0.56, "sites": 6}, "above_valence_edge_by_site_in_hse06_ev": [1.85, 2.12, 2.04, 2.49, 2.71, 1.33], "above_valence_edge_in_r2scan_ev": {"mean": 1.24, "standard_deviation": 0.48, "sites": 6}}], "vertical_levels": [{"from_charge": "+1", "to_charge": "0", "above_valence_edge_in_hse06_ev": {"mean": 3.36, "sites": 1}, "below_conduction_edge_in_hse06_ev": {"mean": 1.98, "sites": 1}, "above_valence_edge_by_site_in_hse06_ev": [null, null, null, 3.36, null, null], "notes_on_hse06": ["At 5 of the 6 sites there is no value, as a carrier lay away from the defect, the orbital nearest the gap wasn't the defect's, the changed state wasn't found on it, or a calculation failed. The mean leaves such sites out."]}, {"from_charge": "0", "to_charge": "+1", "above_valence_edge_in_hse06_ev": {"mean": 0.09, "standard_deviation": 0.41, "sites": 4}, "below_conduction_edge_in_hse06_ev": {"mean": 5.42, "standard_deviation": 0.5, "sites": 4}, "above_valence_edge_by_site_in_hse06_ev": [null, -0.3, -0.11, 0.65, 0.14, null], "notes_on_hse06": ["At 2 of the 6 sites there is no value, as a carrier lay away from the defect, the orbital nearest the gap wasn't the defect's, the changed state wasn't found on it, or a calculation failed. The mean leaves such sites out.", "At 2 of the 6 sites it lies within the valence band."]}, {"from_charge": "0", "to_charge": "−1", "above_valence_edge_in_hse06_ev": {"mean": 3.66, "standard_deviation": 0.51, "sites": 6}, "below_conduction_edge_in_hse06_ev": {"mean": 1.91, "standard_deviation": 0.6, "sites": 6}, "above_valence_edge_by_site_in_hse06_ev": [3.23, 3.5, 3.29, 4.42, 4.17, 3.35]}, {"from_charge": "−1", "to_charge": "0", "above_valence_edge_in_hse06_ev": {"mean": 0.83, "standard_deviation": 0.55, "sites": 6}, "below_conduction_edge_in_hse06_ev": {"mean": 4.74, "standard_deviation": 0.66, "sites": 6}, "above_valence_edge_by_site_in_hse06_ev": [0.48, 0.83, 0.61, 1.65, 1.29, 0.14]}], "u_by_charge_in_hse06_ev": {"0": {"mean": 0.2, "standard_deviation": 0.52, "sites": 6}}, "states_in_hse06": [{"charge": "+1", "sites_by_where_its_carriers_lie": {"on or beside the defect": 6}, "sites_where_it_is_the_lowest_of_the_charges_tried_somewhere_in_the_gap": 6, "sites_by_unpaired_electrons": {"0": 5, "2": 1}, "sites_by_element_with_most_spin": {"N": 1}, "sites_with_a_new_bond_between_anions": {"N–O": 5}, "spin_on_the_added_N_where_the_state_has_unpaired_electrons": {"mean": 1.77, "sites": 1}, "bonds_of_the_added_N": {"Zr": {"mean_number": 1.5, "mean_length_angstrom": 2.28}, "Si": {"mean_number": 1.0, "mean_length_angstrom": 1.75}, "O": {"mean_number": 0.8, "mean_length_angstrom": 1.45}}, "formation_energy_in_hse06_ev": {"mean": 3.32, "standard_deviation": 0.47, "sites": 6}, "formation_energy_in_r2scan_ev": {"mean": 4.15, "standard_deviation": 0.44, "sites": 6}}, {"charge": "0", "sites_by_where_its_carriers_lie": {"on or beside the defect": 6}, "sites_where_it_is_the_lowest_of_the_charges_tried_somewhere_in_the_gap": 4, "sites_by_unpaired_electrons": {"1": 6}, "sites_by_element_with_most_spin": {"N": 6}, "spin_on_the_added_N_where_the_state_has_unpaired_electrons": {"mean": 0.85, "standard_deviation": 0.02, "sites": 6}, "bonds_of_the_added_N": {"Zr": {"mean_number": 2.0, "mean_length_angstrom": 2.26}, "Si": {"mean_number": 1.0, "mean_length_angstrom": 1.74}}, "formation_energy_in_hse06_ev": {"mean": 5.31, "standard_deviation": 0.25, "sites": 6}, "formation_energy_in_r2scan_ev": {"mean": 5.21, "standard_deviation": 0.26, "sites": 6}}, {"charge": "−1", "sites_where_it_is_the_lowest_of_the_charges_tried_somewhere_in_the_gap": 6, "sites_by_unpaired_electrons": {"0": 6}, "bonds_of_the_added_N": {"Zr": {"mean_number": 2.2, "mean_length_angstrom": 2.18}, "Si": {"mean_number": 1.0, "mean_length_angstrom": 1.68}}, "formation_energy_in_hse06_ev": {"mean": 7.5, "standard_deviation": 0.71, "sites": 6}, "formation_energy_in_r2scan_ev": {"mean": 6.63, "standard_deviation": 0.69, "sites": 6}}], "film": {"cells": 6, "atoms_in_a_cell": {"O": 72, "Si": 18, "Zr": 18}, "atoms_of_all_its_cells_by_number_of_bonds_in_r2scan": {"O": {"2": 202, "3": 216, "4": 14}, "Si": {"4": 105, "5": 3}, "Zr": {"5": 14, "6": 57, "7": 35, "8": 2}}, "density_in_r2scan_rvv10_g_per_cm3": 3.78, "static_dielectric_constant_in_r2scan": 10.42, "electronic_dielectric_constant_in_r2scan": 3.32, "gap_in_hse06_ev": 5.57, "gap_in_r2scan_ev": 4.33, "cells_found_to_trap_one_hole_stably_with_nothing_added_in_hse06": "6 of 6", "level_of_that_hole_above_valence_edge_in_hse06_ev": {"mean": 0.85, "standard_deviation": 0.1, "sites": 6}, "cells_found_to_trap_one_electron_stably_with_nothing_added_in_hse06": "6 of 6", "level_of_that_electron_above_valence_edge_in_hse06_ev": {"mean": 5.01, "standard_deviation": 0.16, "sites": 6}}, "run_times": ["a batch of r²SCAN relaxations in our DFT code, 74 runs (108 atoms): 12 to 587 s each on 16 vCPUs (AMD EPYC).", "a batch of HSE06 relaxations in our DFT code, 34 runs (2 to 108 atoms): 13 to 307 s each on 16 vCPUs (AMD EPYC).", "a batch of HSE06 single points in our DFT code, 6 runs (108 atoms): 127 to 363 s each on 16 vCPUs (AMD EPYC)."]}